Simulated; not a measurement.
{"formula": "CsMnGa2(PO4)3·2H2O", "space_group": "C2/c", "property": "orbital make-up of the electronic states", "method": {"name": "r²SCAN+U (U = 1.7 eV on Mn), with Löwdin's projections of the states", "program": "our DFT code", "known_error": "In our tests on eleven compounds of Cr to Ni, VASP's U, which acts on other orbitals than our DFT code's, gave the d states 1 to 9 points more of the valence edge, in one made the lowest empty state another band's, and moved the d states' centre up by up to 0.4 eV and the anion's p down by up to 0.6 in the five where those were compared, while another choice of orbitals often changes a share by 10 to 60% of itself."}, "notes": ["Our DFT code projects the states on free atoms' orbitals, made orthogonal by Löwdin's method, and our own script averages over energy, so counts and shares are approximate.", "A shell's centre is the mean energy of the middle 80% of its filled states, over all its element's atoms, and its marks are the means around their 10% and 90% points. Its count includes its share of the bonds, so a formally empty shell has one too.", "What a shell has below the lowest energy that is counted, as in the 2s bands of N, O and F, is left out, so its count can be short.", "Energies are from the valence-band top, and states are counted down to −12 eV, or −17 for Cs 5p and Ga 4s. A shell may have gaps between its marks, so its centre is a mean and needn't be a level. Weight in a distant band can pull a mark far out, and the centre too.", "The U lowers the filled states of the shell that it acts on and raises the empty ones, so these figures depend on its size.", "The shares of the highest filled and the lowest empty state are means over any states that are degenerate with them. Those within 0.3 eV can differ, since a flatter band nearby can outweigh that state.", "The empty d shell of Cs isn't projected on, so the other atoms' shares take in part of that weight.", "These states are calculated without spin–orbit coupling, which would split Cs 5p.", "The remaining notes are on the crystal's structure and ground state.", "In our tests on oxides of divalent Mn or Ni, the gap in r²SCAN with a U was mostly too narrow, by up to 1.8 eV.", "r²SCAN+U can choose the wrong magnetic order, or give one to a crystal that really has none."], "caution": "Some of these results are doubtful; see the notes after them.", "values": {"filled_shells": {"Cs 5p": {"electrons_per_atom": 6.0, "centre_eV": -6.71, "lower_mark_eV": -7.1, "upper_mark_eV": -5.4}, "Mn 3d": {"electrons_per_atom": 5.2, "centre_eV": -1.73, "lower_mark_eV": -4.6, "upper_mark_eV": -0.1}, "Ga 4s": {"electrons_per_atom": 0.5, "centre_eV": -8.65, "lower_mark_eV": -10.3, "upper_mark_eV": -4.9}, "Ga 4p": {"electrons_per_atom": 0.8, "centre_eV": -6.29, "lower_mark_eV": -9.0, "upper_mark_eV": -3.5}, "H 1s": {"electrons_per_atom": 0.4, "centre_eV": -7.98, "lower_mark_eV": -8.7, "upper_mark_eV": -5.2}, "P 3p": {"electrons_per_atom": 1.1, "centre_eV": -6.16, "lower_mark_eV": -7.9, "upper_mark_eV": -3.8}, "O 2p": {"electrons_per_atom": 5.0, "centre_eV": -4.06, "lower_mark_eV": -7.9, "upper_mark_eV": -1.7}}, "shares_within_0.3_eV_of_the_valence_band_top_percent": {"Mn 3d": 58, "O 2p": 36, "P 3p": 1, "the rest": 5}, "shares_within_0.3_eV_of_the_conduction_band_bottom_percent": {"Ga 4s": 25, "O 2p": 6, "H 1s": 4, "Ga 4p": 1, "the rest": 63}, "shares_of_the_highest_filled_state_percent": {"Mn 3d": 54, "O 2p": 41, "P 3p": 1, "the rest": 4}, "shares_of_the_lowest_empty_state_percent": {"Ga 4s": 23, "H 1s": 4, "O 2p": 4, "the rest": 68}, "other_spins_edge_below_the_valence_band_top_eV": 1.41, "other_spins_edge_above_the_conduction_band_bottom_eV": 0.1, "top_and_bottom_have_opposite_spins": false}, "structure": {"cell": {"a": 13.51, "b": 10.38, "c": 8.91, "beta": 108.99}, "sites": [["Cs", "4e", 0, 0.1397, 0.25], ["Mn", "4e", 0, 0.7836, 0.25], ["Ga", "8f", 0.1705, 0.4256, 0.5756], ["H", "8f", 0.1654, 0.1212, 0.007], ["H", "8f", 0.1578, 0.2671, 0.0522], ["P", "4e", 0, 0.5047, 0.25], ["P", "8f", 0.2111, 0.1286, 0.6713], ["O", "8f", 0.0561, 0.4157, 0.3888], ["O", "8f", 0.0747, 0.4018, 0.7046], ["O", "8f", 0.0995, 0.1064, 0.6666], ["O", "8f", 0.1186, 0.1953, 0.9898], ["O", "8f", 0.208, 0.4118, 0.1664], ["O", "8f", 0.2295, 0.0477, 0.5376], ["O", "8f", 0.2369, 0.2721, 0.6575]], "relaxed_in": "r²SCAN+U (U = 1.7 eV on Mn)", "starting_structure": "a measured one from the Crystallography Open Database"}, "ground_state": {"method": "r²SCAN+U", "program": "our DFT code", "energy_above_hull_meV_per_atom": 0, "magnetic_order": "ferromagnetic", "kind_of_order_is_decided_in_this_method": false}, "notes_on_the_results": {"notes": ["The highest energy at which Cs 5p holds most of the states is −6.71 eV, with no empty range between that and the next filled states.", "The rest of the states lies in shells that aren't named, such as most elements' outer s, or in no orbital, as between the atoms. At the conduction-band bottom it is so large that the named shells are a poor description. Most metals' empty p shells aren't projected on, so their neighbours' counts and shares take in part of that weight.", "The remaining notes are on the crystal's structure and ground state.", "The magnetic order is undecided, since the lowest states are too close to rank with confidence.", "The gap depends on the order: in r²SCAN+U and on the same k-points, another state, with opposed spins and no net moment, has a gap that is 0.06 eV wider."]}, "run_times": {"this_property": ["Our DFT code, r²SCAN+U single point with density of states (50 atoms, 3×3×3 k-mesh, 7×7×7 k-mesh for the density of states, spin-polarised): 5.8 min on 16 vCPUs (AMD EPYC)."]}}